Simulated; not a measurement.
{"material": "Pm-3m MgAu(110) on Pm-3m VIr₃(110)", "family": "joints between two conductors", "design": {"substrate": "VIr3", "film": "MgAu", "fit": 1}, "method": "One abrupt interface between two stoichiometric slabs in vacuum, at 0 K, with the film strained to the substrate. Indices are on the axes of each space group's standard setting. Each crystal was relaxed beforehand in r²SCAN+rVV10 in VASP. The learned potential PET-MAD ranked its faces and endings, and with D3 chose the arrangement, and but for magnetic metals and some other magnets set the film's thinning and inner displacements and each slab's far face, which DFT holds as they are. r²SCAN+rVV10 in our DFT code (PAW, 480 eV, dipole correction) relaxed up to 6 Å on each side of the interface, and the same atoms of each slab alone, for up to three pairs of endings. The values are those of the pair with the highest work of separation less the cost of its two cuts, which is the potential's less what the bare slabs gain in DFT.", "check_against_measurements": {"summary": "The works were compared with published values for 30 pairs. The 6 pairs of solid elements, whose values rest on estimated surface energies, were 0.27 J/m² off (root mean square), but the 24 of a metal on a carbide, nitride or boride, mostly measured as liquid drops and then raised by 28% (the median by which the solid metals' calculated surface energies exceed their liquids' measured surface tensions), were 1.3 J/m² too high on average, and their differences hardly beat predicting none (1.15 against 1.26 J/m²). The work functions of 41 faces, nearly all of elements, were 0.31 eV off, and 0.11 eV too low on average. Works between other compounds, and the distance, are unchecked. About a fifth of the library was added after this comparison: most of its magnets, ordered alloys and semimetals, every crystal of over 24 atoms, and those with Pr, Nd or a noble gas.", "properties": {"work of separation": {"bar": "missed, with an error in a change of 1.18 J/m², against a bar of 0.45 and 1.44 for predicting no change", "least_change_taken_as_resolved": "1.45 J/m²"}, "contact potential": {"bar": "missed, with an error in a change of 0.41 eV, against a bar of 0.30 and 0.82 for predicting no change", "least_change_taken_as_resolved": "0.45 eV"}}}, "warnings": ["Nothing tests how far the two crystals would react in time, or whether this interface could be grown. Other faces, endings or oxygen contents can give very different values."], "substrate": {"formula": "VIr3", "space_group": "Pm-3m", "lattice_lengths_A": [3.8, 3.8, 3.8], "face": "(110)", "cells_in_the_ending": 1, "outer_planes_before_relaxing": "Ir₂, VIr at 1.3 Å, Ir₂ at 2.7 Å", "on_the_relaxed_bare_face": "each element's outermost atom lies at a depth of 0.0 Å for Ir and 1.2 Å for V", "bare_work_function_eV": 4.73}, "film": {"formula": "MgAu", "space_group": "Pm-3m", "lattice_lengths_A": [3.253, 3.253, 3.253], "face": "(110)", "cells_in_the_ending": 1, "outer_planes_before_relaxing": "MgAu, MgAu at 2.3 Å", "on_the_relaxed_bare_face": "each element's outermost atom lies at a depth of 0.0 Å for Mg and 0.2 Å for Au", "note": "The lattice lengths are the unstrained crystal's, and the bare levels the strained film's.", "bare_work_function_eV": 4.14}, "fit": "4 cells of MgAu(110) on 3 of VIr₃(110), with [001] along [1-11], in 61.3 Å² and 100 atoms; the film is strained by +1.1% and +1.1% in the plane and −0.7% along its normal", "values": {"work_of_separation_J_per_m2": 3.56, "shortest_distance_across_A": 2.65, "contact_potential_eV": -0.6}, "standard_errors": {}, "definitions": {"work_of_separation_J_per_m2": "The energy to part the interface into two relaxed slabs, with the film still strained.", "shortest_distance_across_A": "The shortest distance between an atom of the substrate and one of the film.", "contact_potential_eV": "The film's work function less the substrate's, on the bare faces that join."}, "search": ["the learned potential PET-MAD, with D3's dispersion, relaxed 32 placings of 2 pairs of endings, and has a work of separation of 3.81 J/m² for this one", "VIr₃ ends, before relaxing and in one cell of its face, in Ir₂, VIr at 1.3 Å, Ir₂ at 2.7 Å", "MgAu ends, before relaxing and in one cell of its face, in MgAu, MgAu at 2.3 Å"], "other_endings": ["in the same DFT with VIr₃ ending in VIr, Ir₂ at 1.3 Å, VIr at 2.7 Å, which ranks 0.53 J/m² behind: contact potential −0.18 eV and work of separation 3.02 J/m², with a bare work function of 4.32 eV for VIr₃ and Mg–Ir nearest across (its joined cell's furthest atom, of Au, moved 0.55 Å)"], "bonding": "shortest distance across 2.65 Å (Mg–Ir, the film's atom first); contacts within 1.17 times their covalent radii and 0.7 Å of both atoms' shortest: Mg–Ir 21.2 per nm² at 2.65–3.08 Å, Au–Ir 16.3 per nm² at 2.71–3.09 Å, Au–V 1.6 per nm² at 2.89 Å, Mg–V 1.6 per nm² at 3.06 Å", "structure": {"cell_A": [[3.8, 5.374, 0.0], [-7.599, 5.374, 0.0], [0.0, 0.0, 38.4]], "symbols": "V Ir Ir Ir V Ir Ir Ir V Ir Ir Ir V Ir Ir Ir V Ir Ir Ir V Ir Ir Ir V Ir Ir Ir V Ir Ir Ir V Ir Ir Ir V Ir Ir Ir V Ir Ir Ir V Ir Ir Ir V Ir Ir Ir V Ir Ir Ir V Ir Ir Ir Mg Au Mg Au Mg Au Mg Au Mg Au Mg Au Mg Au Mg Au Mg Au Mg Au Mg Au Mg Au Mg Au Mg Au Mg Au Mg Au Mg Au Mg Au Mg Au Mg Au", "substrate_atoms": 60, "positions_from_the_learned_potential_A": [[-3.8, 8.07, 7.75], [-3.8, 5.37, 7.66], [-1.9, 9.39, 8.79], [-1.9, 6.72, 8.79], [-3.8, 5.37, 10.22], [-3.8, 8.06, 10.21], [-1.9, 6.72, 11.55], [-5.7, 4.03, 11.55], [-3.8, 8.06, 12.9], [-3.8, 5.37, 12.9], [-5.7, 4.03, 14.24], [-1.9, 6.72, 14.24], [-3.79, 5.37, 15.63], [-3.8, 8.06, 15.58], [-1.9, 6.7, 16.91], [-5.7, 4.04, 16.89], [-3.8, 8.09, 18.32], [-3.8, 5.34, 18.24], [-1.92, 9.36, 19.56], [-1.97, 6.74, 19.58], [0.0, 2.69, 7.75], [-3.8, 10.74, 7.66], [1.9, 4.02, 8.79], [-5.7, 6.72, 8.79], [-7.6, 5.37, 10.22], [-0.0, 2.69, 10.21], [-5.7, 6.72, 11.55], [1.9, 4.03, 11.55], [-0.0, 2.69, 12.9], [-0.0, 0.0, 12.9], [1.9, 4.03, 14.24], [-5.7, 6.72, 14.24], [-0.0, 0.0, 15.64], [0.0, 2.69, 15.57], [-5.7, 6.7, 16.89], [1.89, 4.04, 16.92], [0.03, 2.68, 18.41], [-7.59, 5.38, 18.24], [1.92, 4.01, 19.58], [-5.64, 6.75, 19.55], [-3.8, 2.69, 7.75], [-0.0, 5.37, 7.66], [-1.9, 4.02, 8.79], [-1.9, 1.35, 8.79], [0.0, 5.37, 10.22], [-0.0, 8.06, 10.21], [1.9, 6.72, 11.55], [-1.9, 4.03, 11.55], [-3.8, 2.69, 12.9], [-0.0, 5.37, 12.9], [-1.9, 4.03, 14.24], [-1.9, 1.34, 14.24], [0.0, 5.38, 15.63], [-0.0, 8.06, 15.58], [1.9, 6.71, 16.91], [-1.88, 4.04, 16.9], [-0.01, 8.05, 18.39], [-0.0, 5.39, 18.26], [-1.9, 4.0, 19.56], [-1.89, 1.36, 19.57], [-6.16, 5.41, 30.74], [-3.3, 5.41, 30.6], [-4.25, 4.07, 28.42], [-5.21, 6.75, 28.42], [-6.15, 5.41, 26.14], [-3.3, 5.41, 26.14], [-4.21, 4.1, 23.93], [-5.08, 6.78, 23.88], [-6.16, 5.44, 21.77], [-3.49, 5.32, 21.46], [-2.36, 2.72, 30.74], [0.5, 2.72, 30.6], [-0.45, 1.38, 28.42], [-1.41, 4.06, 28.42], [-2.35, 2.72, 26.14], [0.5, 2.72, 26.14], [-0.4, 1.42, 23.92], [-1.27, 4.1, 23.88], [-2.39, 2.74, 21.82], [0.22, 2.63, 21.31], [-4.26, 8.1, 30.74], [-1.4, 8.09, 30.6], [-2.35, 6.75, 28.42], [-3.31, 9.44, 28.42], [-4.25, 8.09, 26.14], [-1.4, 8.09, 26.14], [-2.35, 6.66, 23.78], [-3.35, 9.37, 23.88], [-4.05, 8.08, 21.37], [-1.22, 8.08, 21.83], [-0.46, 5.41, 30.74], [2.4, 5.41, 30.6], [1.44, 4.07, 28.42], [0.49, 6.75, 28.42], [-0.45, 5.41, 26.14], [2.4, 5.41, 26.14], [1.45, 3.97, 23.77], [0.44, 6.65, 23.87], [-0.22, 5.41, 21.23], [2.57, 5.4, 21.85]], "relaxed_positions_A": [[-3.8, 8.07, 7.75], [-3.8, 5.37, 7.66], [-1.9, 9.39, 8.79], [-1.9, 6.72, 8.79], [-3.8, 5.37, 10.22], [-3.8, 8.06, 10.21], [-1.9, 6.72, 11.55], [-5.7, 4.03, 11.55], [-3.8, 8.06, 12.9], [-3.8, 5.37, 12.9], [-5.7, 4.03, 14.24], [-1.9, 6.72, 14.24], [-3.79, 5.37, 15.66], [-3.8, 8.06, 15.56], [-1.89, 6.71, 16.91], [-5.7, 4.04, 16.88], [-3.81, 8.09, 18.34], [-3.8, 5.34, 18.25], [-1.94, 9.36, 19.54], [-1.99, 6.74, 19.58], [0.0, 2.69, 7.75], [-3.8, 10.74, 7.66], [1.9, 4.02, 8.79], [-5.7, 6.72, 8.79], [-7.6, 5.37, 10.22], [-0.0, 2.69, 10.21], [-5.7, 6.72, 11.55], [1.9, 4.03, 11.55], [0.0, 2.69, 12.9], [0.0, 0.0, 12.9], [1.9, 4.03, 14.24], [-5.7, 6.72, 14.24], [-0.0, 0.01, 15.65], [0.0, 2.69, 15.55], [-5.7, 6.71, 16.87], [1.89, 4.04, 16.91], [0.04, 2.68, 18.42], [-7.59, 5.38, 18.23], [1.94, 4.01, 19.57], [-5.64, 6.74, 19.53], [-3.8, 2.69, 7.75], [-0.0, 5.37, 7.66], [-1.9, 4.02, 8.79], [-1.9, 1.35, 8.79], [0.0, 5.37, 10.22], [-0.0, 8.06, 10.21], [1.9, 6.72, 11.55], [-1.9, 4.03, 11.55], [-3.8, 2.69, 12.9], [0.0, 5.37, 12.9], [-1.9, 4.03, 14.24], [-1.9, 1.34, 14.24], [-0.0, 5.38, 15.65], [-0.0, 8.06, 15.56], [1.89, 6.72, 16.9], [-1.89, 4.03, 16.89], [-0.01, 8.04, 18.4], [-0.0, 5.39, 18.26], [-1.89, 4.01, 19.56], [-1.89, 1.36, 19.55], [-6.13, 5.41, 30.82], [-3.28, 5.41, 30.68], [-4.23, 4.07, 28.5], [-5.18, 6.75, 28.5], [-6.13, 5.41, 26.22], [-3.28, 5.41, 26.22], [-4.2, 4.09, 23.99], [-5.09, 6.78, 23.94], [-6.14, 5.44, 21.79], [-3.44, 5.32, 21.49], [-2.33, 2.73, 30.82], [0.52, 2.72, 30.68], [-0.43, 1.38, 28.5], [-1.38, 4.06, 28.5], [-2.33, 2.72, 26.22], [0.52, 2.72, 26.22], [-0.39, 1.42, 23.96], [-1.28, 4.1, 23.93], [-2.36, 2.74, 21.83], [0.24, 2.62, 21.3], [-4.23, 8.1, 30.82], [-1.38, 8.1, 30.68], [-2.33, 6.75, 28.5], [-3.28, 9.44, 28.5], [-4.23, 8.1, 26.22], [-1.38, 8.1, 26.22], [-2.34, 6.69, 23.82], [-3.36, 9.39, 23.93], [-4.06, 8.08, 21.39], [-1.2, 8.11, 21.82], [-0.43, 5.41, 30.82], [2.42, 5.41, 30.68], [1.47, 4.07, 28.5], [0.52, 6.75, 28.5], [-0.43, 5.41, 26.22], [2.42, 5.41, 26.22], [1.45, 3.97, 23.8], [0.45, 6.65, 23.9], [-0.22, 5.42, 21.24], [2.57, 5.42, 21.84]], "largest_force_eV_per_A": 0.013}, "run_times": ["structure search with the learned potential PET-MAD and D3 (100 atoms): 132 s on 16 vCPUs (Intel Xeon).", "r²SCAN+rVV10 relaxation of a slab in our DFT code, 5 runs (40 to 100 atoms): 62 to 345 s each on 16 vCPUs (AMD EPYC).", "r²SCAN+rVV10 single point of a slab in our DFT code, 5 runs (40 to 100 atoms): 70 to 256 s each on 16 vCPUs (AMD EPYC, Intel Xeon)."]}